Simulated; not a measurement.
{"formula": "Ca3V2O8", "space_group": "C2/m", "property": "relaxed structure and formation energy", "method": {"name": "r²SCAN", "program": "dft", "known_error": "On oxides and halides in our tests, it missed measured formation enthalpies by 0.07 eV per atom and volumes by 1% on average. Its competing phases and elements may have used one too. Put on one zero, their energies agreed within 0.13 meV per atom in nine of ten, but about one magnetic run in fifty ended in another state."}, "notes": ["The hull is built from a list of measured and predicted phases of these elements, in the same method. Most of those were relaxed by a learned potential and then loosely by DFT, which in a few left the potential's cell as it was.", "In our tests the cohesive energies of 22 transition metals missed by 0.4 eV per atom on average, and a compound carries its elements' errors in proportion.", "A label such as Ca1 counts that element's sites, in the structure's order.", "The formation energy is relative to fcc Ca, bcc V and O₂ molecules.", "In our tests on thirteen oxides of pentavalent V, the gap in r²SCAN was from 13% narrower than the measured one to 30% wider, and more often wider."], "values": {"formation_energy_eV_per_atom": -3.077, "energy_above_hull_meV_per_atom": 0, "cohesive_energy_eV_per_atom": 6.02, "band_gap_eV": 3.88, "gap_is_direct": false, "least_direct_gap_eV": 4.02, "density_g_per_cm3": 3.46, "volume_Å3_per_atom": 12.94, "magnetic_order": "none", "dimensions_of_bonding": 3, "is_polar": false, "nearest_neighbours_Å": {"V–O": 1.68, "Ca–O": 2.24}, "neighbours": {"Ca1": "10 O (4 at 2.42, 2 at 2.53 and 4 at 3.21 Å) [2 more O at 3.32 Å]", "Ca2": "8 O at 2.24 to 2.85 Å [2 more O at 3.28 Å]", "V": "4 O (1 at 1.68, 2 at 1.71 and 1 at 1.73 Å) [VO₄ tetrahedron]", "O1": "1 V at 1.73 Å and 4 Ca (1 at 2.36, 1 at 2.53 and 2 at 2.85 Å)", "O2": "1 V at 1.68 Å and 3 Ca (1 at 2.24 and 2 at 3.21 Å)", "O3": "1 V at 1.71 Å and 3 Ca (2 at 2.42 and 1 at 2.56 Å)"}, "shortest_distances_of_other_pairs_Å": {"Ca–Ca": 3.16, "Ca–V": 3.29, "V–V": 3.66}, "lowest_mixture_of_other_formulas": [{"formula": "Ca10V6O25", "space_group": "P-6", "share_of_atoms": 0.788, "formation_energy_eV_per_atom": -3.093, "structure_is_from": "the Materials Project"}, {"formula": "Ca2V2O7", "space_group": "P-1", "share_of_atoms": 0.211, "formation_energy_eV_per_atom": -3.016, "structure_is_from": "the Materials Project"}], "energy_above_that_mixture_meV_per_atom": 0}, "measured": ["Measured on Ca3V2O8 (R3c): band gap 3.55 eV (powder, UV-vis diffuse reflectance).", "Measured on Ca3(VO4)2 (R3c): density 3.177 g/cm³ (X-ray density).", "Measured on Ca3(VO4)2 (II, trigonal, R3c): density 3.172 g/cm³.", "Measured on Ca3V2O8 (R3c): formation enthalpy -3782.5 kJ/mol (298 K).", "Measured on Ca3V2O8 (R3c): formation enthalpy -3777.9 kJ/mol (298 K).", "Measured on Ca3V2O8 (R3c): formation enthalpy -3780 kJ/mol (298 K, thermochemical tables).", "Measured on Ca3(VO4)2 (R3c): optical gap 3.5 eV (fundamental absorption boundary, optical absorption).", "Measured on Ca3V2O8 (R3c): optical gap 3.55 eV (powder, UV-vis diffuse reflectance onset)."], "structure": {"cell": {"a": 9.823, "b": 5.497, "c": 6.838, "beta": 114.38}, "sites": [["Ca", "2a", 0, 0, 0], ["Ca", "4i", 0.1762, 0, 0.585], ["V", "4i", 0.3943, 0, 0.2078], ["O", "4i", 0.2577, 0, 0.3055], ["O", "4i", 0.3177, 0, 0.9386], ["O", "8j", -0.0014, 0.2407, 0.2947]], "relaxed_in": "r²SCAN", "before_relaxation": {"source": "a calculated one from the Materials Project", "space_group": "C2/m", "cell": {"a": 9.782, "b": 5.585, "c": 7.139, "beta": 117.08}, "sites": [["Ca", "2a", 0, 0, 0], ["Ca", "4i", 0.1949, 0, 0.5908], ["V", "4i", 0.406, 0, 0.2142], ["O", "4i", 0.2638, 0, 0.2986], ["O", "4i", 0.3218, 0, 0.9447], ["O", "8j", 0.0187, 0.2433, 0.3053]]}}, "notes_on_the_results": {"notes": ["DFT reaches this structure both by itself and after a learned potential has taken the relaxation's first steps. No distortion of lower symmetry was looked for, except any that an order of spins or orbitals brings, so the crystal may be unstable against one.", "Through its 10 O, Ca1 shares faces with 2 Ca, edges with 8 Ca and 4 V, and corners with 2 V. Through its 8 O, Ca2 shares faces with 2 Ca, edges with 5 Ca and 2 V, and corners with 2 Ca and 4 V. Through its 4 O, V shares edges with 4 Ca, and corners with 5 Ca.", "Another structure of this formula, one from the Materials Project in space group R-3m, lies 2 meV per atom above the crystal, which counts as a tie, and has nearly the same volume.", "No moments survive from a start with parallel spins.", "The band gap is indirect, from a point near k = (0.41, 0, −0.53) to the zone-boundary point k = (0.5, 0.5, 0). The least direct gap lies at a point near k = (0.75, 0, −0.53). Here k is in the reciprocal axes of the conventional cell."]}, "run_times": {"relaxation_and_ground_state": ["r²SCAN single point, 3 runs (13 atoms): from 8 s (245 k-points) to 25 s (48 k-points, spin-polarised) on 4 vCPUs, summing to 43 s.", "r²SCAN relaxation, 2 runs (13 atoms): 6 s (36 k-points, 6 steps) and 14 s (48 k-points, 7 steps) on 4 vCPUs (AMD EPYC).", "r²SCAN single point with band energies (13 atoms, 60 k-points, bands at 115 k-points): 6 s on 16 vCPUs (AMD EPYC).", "r²SCAN single point with band energies, 2 runs (13 atoms, 60 k-points): 8 s (bands at 29 k-points) and 9 s (bands at 11 k-points) on 4 vCPUs.", "Together these used 6.9 vCPU-minutes."]}}